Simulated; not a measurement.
{"formula": "BaIn11Sn", "space_group": "C2/m", "property": "relaxed structure and formation energy", "method": {"name": "r²SCAN", "program": "dft", "known_error": "On alloys and other crystals with few anions or none in our tests, it missed measured formation enthalpies by 0.05 eV per atom and volumes by 1.5% on average. Its competing phases and elements may have used any of our builds. Put on one zero, their energies agreed within 0.13 meV per atom in nine of ten, but about one magnetic run in fifty ended in another state."}, "notes": ["A learned potential took the relaxation's first steps, and DFT finished it. No distortion of lower symmetry was looked for, except any that an order of spins or orbitals brings, so the crystal may be unstable against one.", "The values with spin–orbit coupling rest on a further run, with no atom moved. All the others leave it out.", "The hull is built from a list of measured and predicted phases of these elements, in the same method. Most of those were relaxed by a learned potential and then loosely by DFT, which in a few left the potential's cell as it was.", "The states at the Fermi level are averaged over about 0.1 eV.", "A label such as In1 counts that element's sites, in the structure's order.", "The formation energy is relative to bcc Ba, tetragonal In and grey Sn.", "Our list of phases has no other structure of this formula, so none was compared.", "r²SCAN puts grey tin, the reference for Sn, about 0.1 eV per atom too far below white tin, the metal (against the real difference in Mehl et al., arXiv:2010.07168). So a metal's formation energy can be about 0.1 eV too high for each Sn atom, as our fit to measured intermetallics also finds, with a wide scatter. That changes its energy above the hull only where elemental Sn is a competing phase."], "structure": {"cell": {"a": 6.284, "b": 16.67, "c": 7.647, "beta": 113.04}, "sites": [["Ba", "2a", 0, 0, 0], ["In", "2d", 0, 0.5, 0.5], ["In", "4e", 0.25, 0.25, 0], ["In", "8j", 0.1034, 0.3896, 0.2177], ["In", "8j", 0.1741, 0.1783, 0.3592], ["Sn", "2c", 0, 0, 0.5]], "relaxed_in": "r²SCAN", "before_relaxation": {"source": "a calculated one from the Alexandria database", "space_group": "C2/m", "cell": {"a": 6.458, "b": 15.36, "c": 8.264, "beta": 112.37}, "sites": [["Ba", "2a", 0, 0, 0], ["In", "2d", 0, 0.5, 0.5], ["In", "4e", 0.25, 0.25, 0], ["In", "8j", 0.1035, 0.393, 0.2134], ["In", "8j", 0.1785, 0.1786, 0.3574], ["Sn", "2c", 0, 0, 0.5]]}}, "values": {"formation_energy_eV_per_atom": -0.128, "energy_above_hull_meV_per_atom": 72, "cohesive_energy_eV_per_atom": 2.57, "band_gap_eV": 0.0, "states_at_fermi_level_per_eV_per_atom": 0.49, "unenhanced_sommerfeld_coefficient_mJ_per_K2_per_mol_of_atoms": 1.15, "density_g_per_cm3": 6.84, "volume_Å3_per_atom": 28.35, "magnetic_order": "none", "formation_energy_with_spin_orbit_eV_per_atom": -0.13, "band_gap_with_spin_orbit_eV": 0.0, "states_at_fermi_level_with_spin_orbit_per_eV_per_atom": 0.49, "dimensions_of_bonding": 3, "is_polar": false, "nearest_neighbours_Å": {"In–In": 3.06, "In–Sn": 3.14, "Ba–Sn": 3.82}, "neighbours": {"Ba": "2 Sn at 3.82 Å and 14 In (2 at 3.88, 4 at 3.90 and 8 at 3.95 Å)", "In1": "8 In (4 at 3.09 and 4 at 3.53 Å), 2 Sn at 3.14 Å and 2 Ba at 3.88 Å [icosahedron]", "In2": "10 In (2 at 3.14, 6 at 3.20 and 2 at 3.22 Å)", "In3": "9 In at 3.06 to 3.68 Å, 1 Sn at 3.17 Å and 2 Ba at 3.95 Å [distorted icosahedron]", "In4": "10 In at 3.11 to 3.81 Å, 1 Sn at 3.48 Å and 1 Ba at 3.90 Å", "Sn": "10 In (2 at 3.14, 4 at 3.17 and 4 at 3.48 Å) and 2 Ba at 3.82 Å [icosahedron]"}, "lowest_mixture_of_other_formulas": [{"formula": "BaIn7", "space_group": "P4/mmm", "share_of_atoms": 0.615, "formation_energy_eV_per_atom": -0.326, "structure_is_by_analogy": true}, {"formula": "In", "share_of_atoms": 0.308}, {"formula": "Sn", "share_of_atoms": 0.077}], "energy_above_that_mixture_meV_per_atom": 72}, "notes_on_the_results": {"notes": ["No moments survive from a start with parallel spins."]}, "run_times": {"relaxation_and_ground_state": ["The learned potential PET-MAD, first guess at the structure, which DFT may not use (13 atoms): 11 s on 4 vCPUs (AMD EPYC).", "r²SCAN single point, 2 runs (13 atoms): 20 s (108 k-points, light settings) and 21 s (40 k-points, spin-polarised) on 4 vCPUs (AMD EPYC).", "r²SCAN single point, 2 runs (13 atoms): 9 s (240 k-points) and 13 s (108 k-points, spin-polarised, light settings) on 16 vCPUs (AMD EPYC).", "r²SCAN relaxation, 2 runs (13 atoms): 16 s (120 k-points, 5 steps) and 25 s (240 k-points, 7 steps) on 16 vCPUs (AMD EPYC).", "r²SCAN single point with band energies (13 atoms, 120 k-points, bands at 194 k-points): 30 s on 16 vCPUs (AMD EPYC).", "r²SCAN single point with density of states (13 atoms, 60 k-points, 480-point k-mesh for the density of states): 24 s on 16 vCPUs (AMD EPYC).", "r²SCAN+SOC single point with density of states (13 atoms, 60 k-points, 480-point k-mesh for the density of states): 46 s on 16 vCPUs (AMD EPYC).", "Together these used 47 vCPU-minutes."]}}